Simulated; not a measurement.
{"formula": "SrFeNiAs2", "space_group": "I-4m2", "property": "altermagnetism and spin splitting", "method": {"name": "r²SCAN", "program": "dft", "known_error": "Its classing of a given order agreed with a second analysis for all 137 antiferromagnets in our tests, so it is as sure as the calculated order and structure."}, "notes": ["In the calculated order, spins are opposed in all of the Fe–Fe pairs at 4.02 Å and in none at 5.68 Å. The real crystal's pattern can be another.", "The remaining notes are on the crystal's structure and ground state.", "r²SCAN can give a metal moments that are too large, or that the real one lacks, and can choose the wrong order."], "structure": {"cell": {"a": 4.017, "c": 11.758}, "sites": [["Sr", "2a", 0, 0, 0], ["Fe", "2c", 0, 0.5, 0.25], ["Ni", "2d", 0, 0.5, 0.75], ["As", "4e", 0, 0, 0.3563]], "relaxed_in": "r²SCAN", "starting_structure": "a calculated one from the Open Quantum Materials Database"}, "values": {"is_altermagnet": false, "largest_spin_moment_within_a_sphere_μB": 2.67}, "ground_state": {"method": "r²SCAN", "program": "dft", "energy_above_hull_meV_per_atom": 0, "magnetic_order": "antiferromagnetic"}, "notes_on_the_results": {"notes": ["It isn't an altermagnet, since a translation takes one spin's atoms to the other's, which makes the two spins' bands the same at every k-point. None of the orders that were searched is one."]}}